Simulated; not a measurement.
{"formula": "Na2TlSbSe4", "space_group": "I-4m2", "property": "relaxed structure and formation energy", "method": {"name": "r²SCAN+rVV10", "program": "dft"}, "notes": ["A learned potential took the relaxation's first steps, and DFT finished it. No distortion of lower symmetry was looked for, except any that an order of spins or orbitals brings, so the crystal may be unstable against one.", "The values with spin–orbit coupling rest on a further run, with no atom moved. All the others leave it out.", "The hull is built from a list of measured and predicted phases of these elements, in the same method. Most of those were relaxed by a learned potential and then loosely by DFT, which in a few left the potential's cell as it was.", "Without spin–orbit coupling, which lowers free atoms of Tl, Pb, Bi and Po, the cohesive energy is too high.", "The states at the Fermi level are averaged over about 0.1 eV.", "A label such as Na1 counts that element's sites, in the structure's order.", "The formation energy is relative to bcc Na, hcp Tl, rhombohedral Sb and trigonal Se.", "Our list of phases has no other structure of this formula, so none was compared."], "structure": {"cell": {"a": 5.775, "c": 11.746}, "sites": [["Na", "2a", 0, 0, 0], ["Na", "2c", 0, 0.5, 0.25], ["Tl", "2b", 0, 0, 0.5], ["Sb", "2d", 0, 0.5, 0.75], ["Se", "4e", 0, 0, 0.2575], ["Se", "4f", 0, 0.5, 0.5101]], "relaxed_in": "r²SCAN+rVV10", "before_relaxation": {"source": "a calculated one from the Alexandria database", "space_group": "I-4m2", "cell": {"a": 5.855, "c": 12.012}, "sites": [["Na", "2a", 0, 0, 0], ["Na", "2c", 0, 0.5, 0.25], ["Tl", "2b", 0, 0, 0.5], ["Sb", "2d", 0, 0.5, 0.75], ["Se", "4e", 0, 0, 0.2597], ["Se", "4f", 0, 0.5, 0.5133]]}}, "values": {"formation_energy_eV_per_atom": -0.676, "energy_above_hull_meV_per_atom": 43, "cohesive_energy_eV_per_atom": 2.95, "band_gap_eV": 0.0, "states_at_fermi_level_per_eV_per_atom": 0.2, "unenhanced_sommerfeld_coefficient_mJ_per_K2_per_mol_of_atoms": 0.48, "density_g_per_cm3": 5.83, "volume_Å3_per_atom": 24.48, "magnetic_order": "none", "formation_energy_with_spin_orbit_eV_per_atom": -0.666, "band_gap_with_spin_orbit_eV": 0.0, "states_at_fermi_level_with_spin_orbit_per_eV_per_atom": 0.21, "dimensions_of_bonding": 3, "is_polar": false, "nearest_neighbours_Å": {"Sb–Se": 2.82, "Tl–Se": 2.85, "Na–Se": 2.89}, "neighbours": {"Na1": "6 Se (4 at 2.89 and 2 at 3.03 Å) [NaSe₆ octahedron]", "Na2": "6 Se (4 at 2.89 and 2 at 3.06 Å) [NaSe₆ octahedron]", "Tl": "6 Se (2 at 2.85 and 4 at 2.89 Å) [TlSe₆ octahedron]", "Sb": "6 Se (2 at 2.82 and 4 at 2.89 Å) [SbSe₆ octahedron]", "Se1": "1 Tl at 2.85 Å, 3 Na (2 at 2.89 and 1 at 3.03 Å) and 2 Sb at 2.89 Å", "Se2": "1 Sb at 2.82 Å, 3 Na (2 at 2.89 and 1 at 3.06 Å) and 2 Tl at 2.89 Å"}, "lowest_mixture_of_other_formulas": [{"formula": "NaSbSe2", "space_group": "C2/c", "share_of_atoms": 0.5, "formation_energy_eV_per_atom": -0.751, "structure_is_by_analogy": true}, {"formula": "Na7Tl3Se8", "space_group": "P-1", "share_of_atoms": 0.204, "formation_energy_eV_per_atom": -0.897, "structure_is_by_analogy": true}, {"formula": "TlSe", "space_group": "I4/mcm", "share_of_atoms": 0.182, "formation_energy_eV_per_atom": -0.371, "structure_is_from": "the Materials Project"}, {"formula": "Na2Se3", "space_group": "Pnma", "share_of_atoms": 0.114, "formation_energy_eV_per_atom": -0.809, "structure_is_by_analogy": true}], "energy_above_that_mixture_meV_per_atom": 43}, "notes_on_the_results": {"notes": ["Through its 6 Se, Na1 shares edges with 4 Na, 4 Tl and 4 Sb, and corners with 4 Na (Na–Se–Na 175°) and 2 Tl. Through its 6 Se, Na2 shares edges with 4 Na, 4 Tl and 4 Sb, and corners with 4 Na (Na–Se–Na 176°) and 2 Sb. Through its 6 Se, Tl shares edges with 8 Na and 4 Sb, and corners with 2 Na and 4 Tl (Tl–Se–Tl 175°). Through its 6 Se, Sb shares edges with 8 Na and 4 Tl, and corners with 2 Na and 4 Sb (Sb–Se–Sb 176°).", "No moments survive from a start with parallel spins.", "Its electrons could fill whole bands, but these overlap the next by at least 1.13 eV."], "on_the_method": {"known_error": "On compounds with a large volume per atom in our tests, it missed measured formation enthalpies by 0.06 eV per atom and volumes by 1.7% on average. Its competing phases and elements may have used any of our builds. Put on one zero, their energies agreed within 0.13 meV per atom in nine of ten, but about one magnetic run in fifty ended in another state."}}, "run_times": {"relaxation_and_ground_state": ["The learned potential PET-MAD, first guess at the structure, which DFT may not use (8 atoms): 12 s on 4 vCPUs (AMD EPYC).", "r²SCAN+rVV10 single point, 4 runs (8 atoms): from 17 s (200 k-points, light settings) to 34 s (432 k-points) on 4 vCPUs (Intel Xeon), summing to 94 s.", "r²SCAN+rVV10 relaxation (8 atoms, 200 k-points, 5 steps): 13 s on 16 vCPUs (Intel Xeon).", "r²SCAN+rVV10 single point with band energies (8 atoms, 245 k-points, bands at 105 k-points): 13 s on 16 vCPUs (Intel Xeon).", "r²SCAN+rVV10 single point with density of states (8 atoms, 5×5×5 k-mesh, 10×10×10 k-mesh for the density of states): 14 s on 16 vCPUs (Intel Xeon).", "r²SCAN+rVV10+SOC single point with density of states (8 atoms, 5×5×5 k-mesh, 10×10×10 k-mesh for the density of states): 33 s on 16 vCPUs (Intel Xeon).", "Together these used 27 vCPU-minutes."]}}